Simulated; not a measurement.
{"formula": "PbZrBr6", "space_group": "C2/m", "property": "refractive index and optical absorption", "method": {"name": "r²SCAN+rVV10 by independent particles, moved to HSE06's gap, without excitons, local fields, phonons or spin–orbit coupling", "program": "dft", "known_error": "In our tests on 54 crystals with direct gaps over 1.2 eV, it missed the refractive index measured below the gap by 3% on average, while Abbe numbers were about a quarter too high, and absorption near the edge was often only half the measured."}, "notes": ["Local fields would lower the index and the absorption most for light polarised perpendicular to its layers. In our tests on four layered semiconductors, that index less the one within the layers was 0.2 to 0.6 too high, so a large birefringence may be half the real one, and a small one many times too small or of the wrong sign. If p, d or f levels of Pb form a band edge, spin–orbit coupling mixes them, which can shrink the spread between polarisations.", "The onsets share the error of HSE06's gap. In our tests on ten halides of Tl or Pb, HSE06 without spin–orbit coupling missed the measured gap by 0.3 eV on average, either way.", "In our tests on five halides of Tl or Pb, HSE06's gap with the coupling was 0.4 to 1.0 eV narrower than the measured one.", "Coordinates of k are in the reciprocal axes of the conventional cell.", "The remaining notes are on the crystal's structure and ground state.", "The gap of a halide in r²SCAN+rVV10 is typically 25 to 35% too narrow, by our tests.", "With spin–orbit coupling a gap in r²SCAN+rVV10 is usually too narrow, so it needn't be nearer the real one than the gap without."], "caution": "Some of these results are doubtful; see the notes after them.", "structure": {"cell": {"a": 7.067, "b": 11.416, "c": 6.908, "beta": 106.78}, "sites": [["Pb", "2a", 0, 0, 0], ["Zr", "2d", 0, 0.5, 0.5], ["Br", "4i", 0.2485, 0, 0.7128], ["Br", "8j", 0.2079, 0.3346, 0.735]], "relaxed_in": "r²SCAN+rVV10", "starting_structure": "a calculated one from the Alexandria database"}, "values": {"refractive_index_at_long_wavelengths": 2.17, "electronic_permittivity": 4.69, "refractive_index_at_589_nm": 2.3, "refractive_index_at_589_nm_by_polarisation": {"along b": 2.16, "at 24° from c": 2.32, "at 41° from a": 2.41}, "birefringence_at_long_wavelengths": 0.171, "birefringence_at_589_nm": 0.245, "abbe_number": 11, "onset_of_direct_absorption_at_1_per_μm_eV": 3.29, "onset_above_band_gap_eV": 0.02, "onset_of_direct_absorption_at_10_per_μm_eV": 3.36, "direct_absorption_at_589_nm_per_μm": 0, "efficiency_of_an_ideal_solar_cell_0.5_μm_thick_by_direct_absorption_percent": 2.3}, "ground_state": {"method": "r²SCAN+rVV10", "program": "dft", "energy_above_hull_meV_per_atom": 33, "magnetic_order": "none"}, "notes_on_the_results": {"notes": ["Every transition is moved up by 0.58 eV, which makes the least direct gap 3.29 eV, as in HSE06. The band gap in HSE06 is 3.27 eV, and without phonons nothing is absorbed between the two.", "The transition across r²SCAN+rVV10's least direct gap, at the zone-boundary point k = (0.5, 0.5, 0), is allowed: its Kane energy 2|p|²/m is 1.49 eV, as a mean over polarisations.", "Some polarisation reaches 1 per μm at 3.29 eV, and at 3.72 eV all of them do, a spread of 0.43 eV. The first polarisation lies at 36° from a and the last along b, 90° apart.", "Up to 10 eV, the mean ε₂, smoothed by 0.1 eV, has peaks of 2.8 at 3.5 eV, 6.4 at 4.6 eV and 6.0 at 6.1 eV.", "Spin–orbit coupling, which is left out, narrows the least direct gap by 0.29 eV, and may move the onsets by as much."]}, "run_times": {"this_property": ["HSE06 single point with band energies (8 atoms, 36 k-points, bands at 8 k-points): 13 s on 16 vCPUs (Intel Xeon).", "r²SCAN+rVV10 single point with independent-particle optics (8 atoms, 64 k-points, 86 bands, k·p interpolation between the k-points): 54 s on 4 vCPUs (Intel Xeon).", "r²SCAN+rVV10 single point with independent-particle optics (8 atoms, 64 k-points, 1 k-point for the optics, 25 empty bands): 38 s on 4 vCPUs (Intel Xeon).", "Together these used 9.6 vCPU-minutes."]}}